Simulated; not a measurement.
{"formula": "K4GeO4", "space_group": "P2_1/c", "property": "Bader charges", "method": {"name": "r²SCAN, with Bader's analysis of the density", "program": "our DFT code", "known_error": "In our tests on over 100 crystals, our DFT code's and VASP's mean charges of an element differed by 0.01 e in the median, and by about 0.3 e at most, in perchlorates, where our DFT code's match a calculation with all the electrons."}, "notes": ["A Bader charge is not an oxidation state: in a salt it's usually smaller, and in an alloy it also counts how the atoms share the space.", "Our own script averages the atoms' charges, and gives any maximum of the density on a bond between two like atoms of a non-metal or metalloid to those atoms.", "The remaining notes are on the crystal's structure and ground state.", "The gap in r²SCAN is typically 20 to 30% too narrow, by our tests."], "structure": {"cell": {"a": 10.436, "b": 6.548, "c": 10.475, "beta": 111.76}, "sites": [["K", "4e", 0.0599, 0.0903, 0.197], ["K", "4e", 0.1627, 0.6057, 0.0831], ["K", "4e", 0.3672, 0.6708, 0.8884], ["K", "4e", 0.4298, 0.1999, 0.7977], ["Ge", "4e", 0.2415, 0.1341, 0.9903], ["O", "4e", 0.0784, 0.2602, 0.4673], ["O", "4e", 0.2227, 0.4981, 0.3369], ["O", "4e", 0.3039, 0.5315, 0.6357], ["O", "4e", 0.362, 0.1619, 0.5186]], "relaxed_in": "r²SCAN", "starting_structure": "a measured one from the Crystallography Open Database"}, "values": {"mean_charges_e": {"K": 0.83, "Ge": 2.33, "O": -1.41}, "mean_basin_volumes_Å3": {"K": 20.5, "Ge": 8.5, "O": 18.8}}, "ground_state": {"method": "r²SCAN", "program": "our DFT code", "energy_above_hull_meV_per_atom": 0, "magnetic_order": "none"}, "run_times": {"this_property": ["Our DFT code, r²SCAN single point with Bader charges (36 atoms, 60 k-points): 21 s on 16 vCPUs (AMD EPYC)."]}}